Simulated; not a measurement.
{"formula": "Ta2AlC", "space_group": "P6_3/mmc", "property": "the optical frequencies, with the atoms that move in each", "method": {"name": "lattice dynamics at Γ, starting from the crystal as relaxed in r²SCAN-L", "program": "VASP 6.6.1", "run_in": "r²SCAN-L", "as_run": ["VASP calculated the vibrations at Γ from displacements in r²SCAN-L, for the relaxed crystal."], "in_general": "The harmonic frequencies at the zone centre of the primitive cell are calculated in the ground state's own method and magnetic order, for a metal or an insulator. They leave out the longitudinal shift, anharmonicity and the rest of the zone, so they can't show that a crystal is stable. Against 15 or more crystals' measurements, r²SCAN's and HSE06's highest frequency was typically 2 or 3% off, more if soft. Our DFT code gives the force constants, or VASP the forces on displaced atoms, from which our own scripts take them. The scripts impose the crystal's symmetry and the acoustic sum rule, and find the modes."}, "notes": ["VASP calculated the vibrations at Γ from displacements in r²SCAN-L, for the relaxed crystal."], "values": {"lowest_optical_vibration_at_Γ_in_cm⁻¹": 65, "highest_vibration_at_Γ_without_the_longitudinal_shift_in_cm⁻¹": 650}, "structure": {"cell": {"a": 3.084, "c": 13.922}, "sites": [["Ta", "4f", "1/3", "2/3", 0.591], ["Al", "2c", "1/3", "2/3", 0.25], ["C", "2a", 0, 0, 0]], "relaxed_in": "r²SCAN-L", "starting_structure": "a calculated one from the Materials Project"}, "notes_on_the_results": {"notes": ["Optical vibrations at Γ in cm⁻¹, each with the element that has the largest share of its kinetic energy: 65 (×2, 97% Ta), 97 (97% Ta), 111 (×2, 90% Ta), 128 (×2, 100% Ta), 168 (94% Ta), 192 (×2, 93% Al), 192 (×2, 90% Al), 196 (100% Ta), 344 (94% Al), 356 (93% Al), 621 (97% C), 623 (97% C), 649 (×2, 97% C), 650 (×2, 97% C).", "Each element's frequency in cm⁻¹, if one of its atoms moved in every primitive cell, all in step, with the other atoms held, as a root mean square over sites and directions: Ta 141, Al 248 and C 631. That leaves out the forces between an atom and its own copies, the nearest 3.1 Å away, so an atom that moved alone could be far faster. The root mean square of all the frequencies at Γ, with the three acoustic ones as zero, is 353 cm⁻¹."]}, "run_times": {"this_calculation": ["VASP, r²SCAN-L forces in one displaced cell for Γ phonons, 8 runs (8 atoms, 1,024 k-points): 3.5 to 36 min each on 16 vCPUs, summing to 2.2 h."]}}